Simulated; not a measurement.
{"material": "amorphous SiO₂/largely crystalline HfO₂ with an oxide layer of In, at 10.9×10¹⁴ cations/cm²", "family": "thinner and thicker dipole layers between amorphous silica and largely crystalline hafnia", "design": {"dopant": "In", "codopant": null, "share": 50, "cations": 12}, "added_cations_1e14_per_cm2": {"In": 10.88}, "method": "Learned potentials made this structure. NEP89 quenched the two films, and PET-MAD relaxed them, and then, with every mass set to 25 u, melted the middle of the stack at 5000 K, held it at 3200 K for 4.5 ps, cooled it to 1400 K in 9 ps and then to 100 K, and relaxed it. r²SCAN at 500 eV (PAW, Γ point, dipole correction) then relaxed it for up to 12 steps, towards 0.12 eV/Å. Atoms tagged 0 stayed where the potentials put them, and those tagged 2 moved as one body. The undoped stacks' and crystalline oxides' values were calculated beforehand in the DFT code, with the same PAW files. A threshold shift is the vacuum step of a blank, which is the same stack with a layer of HfO₂, less this stack's. The blank's layer has as many cations as this one. What HSE06 adds to the blank is taken from a blank with eight. No cell was tested for whether bonds still join the silica to the hafnia.", "check_against_measurements": "At this dose the method failed its check. With La, Al and Y, mean shifts from the blank were 0.37 V off, where predicting no shift gives 0.29, though the three came out in the measured order. From the stack with no layer, which wasn't the check's zero, they were 0.20 V off. The measured values were interpolated or scaled from other doses, and the other elements and quantities are unchecked at this one. No measured shift was compared for In.", "limits": "There is no silicon channel, gate metal or fixed charge, and the layer was put at the interface by hand. The potentials have no explicit long-range electrostatics. PET-MAD's energies favour large dipoles more than r²SCAN's do, so it probably exaggerates differences between layers. The slab's free faces can set its gap. The melt's height is fixed by an assumed volume for each oxide, which the added thickness mostly repeats.", "note": "This is one small glass. Its step scatters from glass to glass by 0.6 to 1.2 V, depending on the layer, so only the mean of many is a prediction. A state's shares are as the DFT code divides it among the atoms, and another division would give other shares.", "zero_of_the_shifts": "The blank only adds HfO₂ to HfO₂, which should shift nothing, yet its vacuum step lies 0.41 ± 0.05 V from that of the stack with no layer, for an unknown cause. So the zero of these shifts is unsure by about that much, and those from the blank were mostly more negative than the measured ones. This layer's mean shift is negative from the blank and positive from the stack with no layer, so the calculation doesn't show which way it moves a threshold.", "threshold_shift_of_all_cells_V": {"mean": -0.212, "standard_error": 0.07, "cells": 126, "mean_from_the_stack_with_no_layer": 0.197}, "r2SCAN": {"vacuum_step_hafnia_less_silica_eV": -1.064, "slab_gap_eV": 2.75, "highest_filled_state_shares": {"O": 0.96, "Si": 0.0, "Hf": 0.04, "In": 0.0}, "lowest_empty_state_shares": {"O": 0.56, "Si": 0.03, "Hf": 0.04, "In": 0.37}, "threshold_shift_V": -0.919, "largest_force_left_eV_per_angstrom": 0.086, "dopants": {"In": {"effective_coordination_number": 4.71, "oxygen_bond_angstrom": 2.136, "share_of_its_oxygens_on_Si": 0.34, "share_of_its_oxygens_on_Hf": 0.7}}, "Si_O_Si_bridges": 40, "oxygens_on_one_Si": 16, "O_O_bonds": 0}, "structure_from_the_learned_potentials": {"cell_angstrom": [10.5, 10.5, 30.0], "elements": "O Si O O O O O O O O O O O Si Si Si O O Si Si O O O O Si Si O Si Si O Si O Si O O O O Si O Si Si O O O Si O O O O O Si O O O O O O O Si O Si O Si O O Si Si Si Si O O O Hf O O Hf Hf O O O O O O O O O O O O Hf O O O Hf O Hf O O O O O O Hf O Hf O O Hf Hf Hf O O Hf O O O Hf Hf O O O O Hf O Hf Hf O Hf O Hf O Hf O O Hf Hf O O O Hf O O O Hf O In O O In O O In O O O O In O O O In O O In In In O In O In O In O In", "tags": "011001110001000011001101111100011001001110000010100101100001111000110011111211222221112122211112112122211122112122221122112121221122211222111212111111111111111111111111111111", "positions_angstrom": [[9.02, 7.674, 5.986], [5.584, 2.805, 14.682], [6.537, 9.764, 19.289], [6.569, 7.898, 8.596], [5.704, 0.952, 7.638], [3.68, 9.835, 13.78], [9.76, 8.54, 12.816], [2.372, 1.588, 9.898], [7.184, 9.766, 6.049], [5.627, 4.313, 5.42], [6.888, 3.154, 7.305], [0.927, 3.41, 11.404], [9.786, 10.264, 5.946], [10.114, 6.482, 6.324], [3.222, 9.884, 6.267], [6.782, 3.162, 5.677], [8.244, 6.806, 14.034], [2.703, 2.404, 16.07], [4.653, 4.762, 6.686], [9.652, 3.538, 5.961], [5.665, 6.114, 10.346], [3.66, 4.872, 11.578], [3.261, 10.345, 7.819], [4.907, 3.639, 13.502], [4.399, 6.326, 11.372], [2.139, 7.732, 9.718], [1.955, 9.447, 9.7], [9.682, 6.947, 13.276], [9.175, 4.836, 8.583], [6.327, 1.685, 5.186], [5.993, 0.391, 6.114], [6.509, 10.226, 9.661], [5.092, 0.044, 13.268], [0.166, 2.249, 5.82], [3.303, 5.57, 6.262], [0.794, 7.404, 10.494], [5.41, 5.811, 7.652], [2.508, 6.942, 6.679], [5.071, 0.584, 11.739], [3.434, 3.822, 12.799], [7.575, 9.075, 9.254], [2.224, 7.022, 8.271], [3.272, 8.268, 6.186], [9.987, 6.098, 7.916], [8.67, 9.215, 6.477], [1.891, 0.118, 5.645], [8.519, 9.011, 10.603], [4.352, 3.371, 7.523], [5.786, 2.308, 9.73], [10.084, 5.055, 5.514], [0.534, 0.724, 6.349], [5.223, 1.22, 14.425], [1.067, 7.062, 5.967], [0.709, 0.677, 11.733], [2.446, 4.42, 13.924], [8.748, 9.251, 8.098], [8.274, 3.358, 5.105], [9.363, 3.619, 7.544], [5.638, 2.512, 8.111], [2.916, 2.311, 12.377], [6.26, 1.003, 10.648], [9.947, 5.767, 12.206], [10.01, 4.233, 11.603], [4.597, 10.316, 5.546], [0.81, 0.624, 7.978], [6.348, 6.304, 8.852], [1.653, 1.956, 11.362], [0.685, 7.471, 15.757], [2.168, 0.381, 8.868], [7.698, 5.417, 8.847], [6.404, 9.545, 13.402], [9.602, 4.353, 10.04], [9.194, 10.267, 16.329], [4.79, 8.057, 18.492], [0.08, 8.38, 21.232], [2.046, 0.75, 24.462], [2.727, 1.176, 20.908], [0.093, 3.821, 18.754], [3.795, 7.149, 24.894], [3.794, 9.956, 24.835], [7.293, 9.958, 24.842], [7.296, 1.9, 24.893], [3.795, 4.707, 24.84], [7.033, 3.136, 21.214], [1.905, 7.895, 18.586], [7.579, 8.266, 21.24], [9.035, 4.753, 22.886], [0.206, 3.512, 15.641], [9.044, 7.475, 23.079], [9.044, 0.753, 24.465], [5.544, 10.001, 22.881], [7.165, 3.009, 14.922], [0.442, 3.09, 21.214], [3.919, 2.35, 17.763], [6.022, 6.266, 20.208], [2.045, 6.001, 24.467], [8.007, 2.55, 18.815], [5.84, 1.187, 17.731], [9.034, 10.002, 22.88], [8.782, 1.844, 16.543], [7.293, 4.709, 24.848], [5.544, 4.753, 22.885], [5.546, 0.752, 24.466], [7.967, 4.867, 17.079], [5.643, 8.114, 20.396], [9.921, 10.401, 18.37], [3.795, 1.897, 24.892], [0.296, 3.338, 23.367], [1.826, 4.268, 20.033], [1.956, 7.691, 20.57], [2.043, 4.749, 22.884], [0.749, 6.131, 16.753], [3.797, 8.587, 23.364], [2.046, 2.222, 23.075], [5.545, 7.474, 23.081], [2.042, 9.998, 22.879], [6.46, 1.381, 19.779], [9.205, 6.655, 20.983], [0.293, 9.957, 24.832], [0.296, 7.149, 24.892], [2.274, 2.057, 19.13], [5.437, 3.278, 18.895], [0.296, 8.586, 23.362], [3.454, 7.387, 10.57], [7.295, 3.343, 23.369], [7.131, 3.154, 17.113], [7.296, 7.151, 24.895], [3.796, 3.338, 23.366], [3.092, 5.925, 19.983], [5.514, 9.632, 17.439], [0.297, 1.898, 24.891], [9.044, 6.003, 24.47], [5.547, 2.225, 23.08], [9.127, 7.466, 19.167], [8.986, 3.033, 20.483], [5.546, 6.002, 24.47], [9.045, 2.226, 23.078], [0.294, 4.707, 24.838], [4.568, 0.933, 20.427], [2.026, 4.392, 15.835], [3.473, 3.371, 21.154], [2.045, 7.472, 23.077], [5.143, 3.244, 16.214], [7.295, 8.592, 23.366], [7.361, 9.471, 16.465], [6.954, 8.062, 14.86], [2.795, 4.273, 17.926], [2.028, 8.44, 15.62], [3.411, 6.498, 17.936], [8.27, 0.946, 20.649], [1.928, 10.036, 20.167], [9.533, 5.69, 18.072], [9.134, 3.355, 12.602], [8.669, 4.981, 20.094], [3.804, 8.33, 21.244], [0.845, 0.468, 16.386], [9.186, 2.584, 14.433], [3.378, 6.012, 15.926], [5.158, 8.333, 15.774], [0.456, 6.782, 14.302], [5.338, 4.454, 20.665], [0.655, 5.954, 20.612], [4.695, 6.95, 12.854], [3.651, 7.567, 14.51], [2.655, 0.334, 15.316], [0.144, 9.254, 11.012], [7.574, 1.25, 11.533], [8.941, 9.576, 20.09], [9.957, 8.418, 16.175], [8.29, 10.149, 12.565], [9.086, 0.422, 14.353], [0.19, 2.282, 17.397], [3.562, 0.096, 17.265], [1.553, 9.884, 18.138]]}, "structure_after_r2SCAN": {"cell_angstrom": [10.5, 10.5, 30.0], "elements": "O Si O O O O O O O O O O O Si Si Si O O Si Si O O O O Si Si O Si Si O Si O Si O O O O Si O Si Si O O O Si O O O O O Si O O O O O O O Si O Si O Si O O Si Si Si Si O O O Hf O O Hf Hf O O O O O O O O O O O O Hf O O O Hf O Hf O O O O O O Hf O Hf O O Hf Hf Hf O O Hf O O O Hf Hf O O O O Hf O Hf Hf O Hf O Hf O Hf O O Hf Hf O O O Hf O O O Hf O In O O In O O In O O O O In O O O In O O In In In O In O In O In O In", "tags": "011001110001000011001101111100011001001110000010100101100001111000110011111211222221112122211112112122211122112122221122112121221122211222111212111111111111111111111111111111", "positions_angstrom": [[9.02, 7.674, 5.986], [5.58, 2.544, 14.455], [6.654, 9.512, 19.004], [6.569, 7.898, 8.596], [5.704, 0.952, 7.638], [3.577, 9.581, 13.522], [9.708, 8.413, 12.733], [2.391, 1.596, 9.87], [7.184, 9.766, 6.049], [5.627, 4.313, 5.42], [6.888, 3.154, 7.305], [0.964, 3.373, 11.357], [9.786, 10.264, 5.946], [10.114, 6.482, 6.324], [3.222, 9.884, 6.267], [6.782, 3.162, 5.677], [8.273, 6.581, 13.897], [2.747, 2.209, 15.891], [4.653, 4.762, 6.686], [9.652, 3.538, 5.961], [5.692, 6.087, 10.329], [3.684, 4.76, 11.438], [3.261, 10.345, 7.819], [4.971, 3.468, 13.303], [4.408, 6.229, 11.316], [2.158, 7.726, 9.719], [1.978, 9.44, 9.705], [9.691, 6.819, 13.137], [9.175, 4.836, 8.583], [6.327, 1.685, 5.186], [5.993, 0.391, 6.114], [6.553, 10.253, 9.594], [4.972, -0.19, 13.022], [0.166, 2.249, 5.82], [3.303, 5.57, 6.262], [0.814, 7.39, 10.486], [5.41, 5.811, 7.652], [2.508, 6.942, 6.679], [4.916, 0.413, 11.521], [3.48, 3.725, 12.679], [7.576, 9.069, 9.225], [2.224, 7.022, 8.271], [3.272, 8.268, 6.186], [9.987, 6.098, 7.916], [8.67, 9.215, 6.477], [1.891, 0.118, 5.645], [8.519, 8.997, 10.567], [4.352, 3.371, 7.523], [5.746, 2.311, 9.725], [10.084, 5.055, 5.514], [0.534, 0.724, 6.349], [5.046, 0.996, 14.19], [1.067, 7.062, 5.967], [0.698, 0.646, 11.677], [2.522, 4.365, 13.792], [8.748, 9.251, 8.098], [8.274, 3.358, 5.105], [9.363, 3.619, 7.544], [5.638, 2.512, 8.111], [2.905, 2.209, 12.35], [6.179, 0.974, 10.601], [9.95, 5.683, 12.033], [10.021, 4.144, 11.524], [4.597, 10.316, 5.546], [0.81, 0.624, 7.978], [6.348, 6.304, 8.852], [1.653, 1.911, 11.323], [0.691, 7.199, 15.596], [2.168, 0.381, 8.868], [7.698, 5.417, 8.847], [6.302, 9.348, 13.154], [9.61, 4.228, 9.972], [9.245, 10.002, 16.065], [4.901, 7.828, 18.221], [0.203, 8.092, 20.896], [2.178, 0.392, 24.112], [2.751, 0.847, 20.524], [0.149, 3.532, 18.488], [3.927, 6.791, 24.543], [3.927, 9.598, 24.484], [7.426, 9.6, 24.492], [7.429, 1.542, 24.542], [3.927, 4.349, 24.489], [7.142, 2.828, 20.89], [2.016, 7.503, 18.289], [7.719, 7.954, 20.905], [9.167, 4.395, 22.536], [0.304, 3.237, 15.422], [9.176, 7.117, 22.728], [9.176, 0.395, 24.114], [5.676, 9.643, 22.53], [7.168, 2.59, 14.669], [0.58, 2.723, 20.891], [4.01, 2.05, 17.569], [6.102, 5.999, 19.812], [2.178, 5.643, 24.116], [8.085, 2.262, 18.529], [5.96, 0.933, 17.438], [9.166, 9.644, 22.53], [8.88, 1.588, 16.317], [7.425, 4.351, 24.497], [5.676, 4.395, 22.535], [5.678, 0.394, 24.115], [7.969, 4.577, 16.755], [5.781, 7.849, 20.091], [10.047, 10.132, 18.056], [3.927, 1.539, 24.542], [0.428, 2.98, 23.016], [1.921, 3.99, 19.77], [2.085, 7.404, 20.264], [2.175, 4.391, 22.533], [0.747, 5.808, 16.489], [3.929, 8.229, 23.013], [2.178, 1.864, 22.724], [5.677, 7.116, 22.73], [2.175, 9.64, 22.529], [6.586, 1.109, 19.498], [9.324, 6.353, 20.639], [0.425, 9.599, 24.481], [0.428, 6.791, 24.542], [2.252, 1.752, 18.785], [5.565, 3.018, 18.594], [0.428, 8.228, 23.012], [3.46, 7.334, 10.577], [7.427, 2.985, 23.019], [7.175, 2.842, 16.84], [7.429, 6.793, 24.544], [3.928, 2.98, 23.016], [3.238, 5.624, 19.802], [5.596, 9.406, 17.159], [0.429, 1.54, 24.541], [9.176, 5.645, 24.119], [5.68, 1.867, 22.73], [9.23, 7.164, 18.84], [9.115, 2.745, 20.149], [5.678, 5.644, 24.12], [9.177, 1.868, 22.728], [0.426, 4.349, 24.487], [4.578, 0.688, 19.917], [2.076, 4.187, 15.698], [3.575, 3.034, 20.808], [2.177, 7.114, 22.726], [5.168, 2.979, 15.983], [7.427, 8.234, 23.016], [7.391, 9.238, 16.105], [6.849, 7.784, 14.54], [2.899, 4.016, 17.755], [2.023, 8.166, 15.564], [3.641, 6.192, 17.774], [8.408, 0.661, 20.34], [2.032, 9.689, 19.751], [9.54, 5.351, 17.765], [9.136, 3.256, 12.493], [8.726, 4.691, 19.784], [3.936, 8.056, 20.91], [0.916, 0.187, 16.029], [9.248, 2.369, 14.259], [3.478, 5.762, 15.785], [5.138, 8.132, 15.542], [0.521, 6.643, 14.082], [5.432, 4.192, 20.342], [0.759, 5.652, 20.319], [4.742, 6.775, 12.812], [3.582, 7.344, 14.406], [2.739, 0.286, 15.013], [0.149, 9.218, 11.021], [7.389, 1.223, 11.615], [9.102, 9.295, 19.794], [9.959, 8.126, 16.017], [8.186, 10.042, 12.454], [9.152, 0.229, 14.131], [0.335, 1.948, 17.163], [3.657, -0.134, 16.946], [1.667, 9.464, 17.694]]}, "run_times": ["melt and quench of 2 cells with the learned potential PET-MAD, 64 runs (174 atoms): 3,226 to 5,689 s each on 4 vCPUs (AMD EPYC, Intel Xeon).", "r²SCAN relaxation, 127 runs (174 atoms): 132 to 1,174 s each on 16 vCPUs (AMD EPYC, Intel Xeon).", "HSE06 single point, 4 runs (174 atoms): 539 to 1,012 s each on 16 vCPUs (AMD EPYC, Intel Xeon)."]}